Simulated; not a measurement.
{"formula": "Hf2VAl3", "space_group": "P6_3/mmc", "property": "optical response and colour of a metal", "method": {"name": "r²SCAN", "program": "dft", "known_error": "In our tests on 21 metals, its reflectance near 633 nm missed the measured one by 4 percentage points in the median, but by 19 to 28 in copper, TiN and AuAl₂, and in an earlier test by 38 in VN."}, "notes": ["The spectrum is that of independent particles, without local fields or spin–orbit coupling. The free electrons' damping isn't calculated, but taken as 0.1 eV. The transitions between bands are smeared by 0.1 eV, and their lifetimes, which would smooth peaks and dips, are left out.", "A reflectance is a flat surface's at normal incidence, and the colour is that of its mirror reflection in daylight. They and ε are means over polarisations. The film is free-standing and has that mean ε, and the sunlight is AM1.5G. The sphere is far smaller than the wavelength, and a value for a range is a mean over photon energy.", "These are the figures of the magnetic order that is given, and can change much with that order. The plasma energy and colour can be far off if the moments are false.", "The lowest plasmon is taken as the first energy at which ε₁ rises through zero with an ε₂ under 2, or under 5 if that zero is sharp. The strongest peak of energy loss can lie far higher. Over 8 eV ε₁ often grazes zero, so the plasmon can be many eV wide, and another zero could have counted. Its energy hasn't been tested against measurement.", "The remaining notes are on the crystal's structure and ground state.", "r²SCAN can give a metal moments that are too large, or that the real one lacks, and can choose the wrong order."], "structure": {"cell": {"a": 5.285, "c": 8.631}, "sites": [["Hf", "4f", "1/3", "2/3", 0.0554], ["V", "2a", 0, 0, 0], ["Al", "6h", 0.8311, 0.6622, 0.25]], "relaxed_in": "r²SCAN", "starting_structure": "a calculated one from the Alexandria database"}, "values": {"unscreened_plasma_energy_of_free_electrons_eV": 1.67, "least_unscreened_plasma_energy_over_polarisations_eV": 1.56, "polarisation_of_plasmon_and_onset": "along c", "lowest_plasmon_eV": 16.76, "interband_onset_eV": null, "reflectance_percent": {"450 nm": 52, "550 nm": 54, "633 nm": 55, "650 nm": 56}, "permittivity_at_633_nm": {"ε1": 1.5, "ε2": 23}, "interband_ε2": {"0.5 eV": 30, "0.75 eV": 37, "1 eV": 40, "1.25 eV": 41, "1.5 eV": 36, "2 eV": 22, "3 eV": 16, "5 eV": 7.2}, "colour_CIELAB": {"L*": 78, "a*": -1, "b*": 2, "C*": 2}, "sunlight_absorbed_by_an_opaque_piece_percent": 43, "daylight_through_a_10_nm_film_percent": 20, "width_of_hyperbolic_range_eV": 0.0, "absorption_of_a_small_sphere_in_water_um2_per_um3": {"400 to 700 nm": 13, "700 to 1350 nm": 3.4}, "mean_interband_ε2_from_800_to_2500_nm": 37}, "ground_state": {"method": "r²SCAN", "program": "dft", "energy_above_hull_meV_per_atom": 28, "magnetic_order": "ferromagnetic"}, "notes_on_the_results": {"notes": ["The free electrons' plasma energy is 1.67 eV (1.6 across c and 1.9 along c). The plasmon is given for light polarised along c, where the crystal conducts best. That polarisation's ε₁ first rises through zero at 0.25 eV, but with an ε₂ of 22 that is too damped to count as a plasmon. The lowest zero that is sharp, or has little loss, is the plasmon at 16.76 eV.", "Up to 8 eV, the mean ε₂ of the transitions between bands has local peaks of 41 at 1.1 eV and 11 at 6.0 eV. For light polarised along c, the ε₂ of the transitions between bands is already over 1 at 0.3 eV, the lowest energy that is looked at, so no onset is given. A clear window, in which it stays under 1 just above the plasmon, is looked for only where the plasmon lies under 5 eV.", "At 633 nm, by axis, ε is −0.56 + 22i across c and 5.8 + 23i along c. Depending on the polarisation, it reflects 56% across c and 52% along c, a contrast of 3 points by the unrounded values.", "Between 0.5 and 5 eV, a small sphere of it in water absorbs with its most prominent peak at 4.36 eV, where its cross-section for each volume is 56 μm² per μm³ and ε is −1.3 + 7.6i for the polarisation that absorbs most. The sphere's plasmon needs ε₁ near −3.5 and a small ε₂.", "From 2.39 eV to 2.86 eV, ε₁ is negative for one polarisation and positive for another, and that is the widest of several such stretches. But to count as hyperbolic it has to be larger in size than ε₂ in both, and no such range is 0.05 eV wide. Within that stretch it comes nearest at 2.68 eV, where ε is −1.8 + 17i across c and 1.4 + 18i along c.", "The remaining notes are on the crystal's structure and ground state.", "The crystal lies 28 meV per atom above another structure of this formula, one from Alexandria in space group R-3m."]}, "run_times": {"this_property": ["r²SCAN single point with independent-particle optics (12 atoms, 600 k-points, 170 bands, k·p interpolation between the k-points, spin-polarised): 68 s on 16 vCPUs (Intel Xeon)."]}}